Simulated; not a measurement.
{"formula": "Na2MgGeO4", "space_group": "Pc", "property": "Raman spectrum", "method": {"name": "harmonic modes at Γ, from force constants, Born charges and Raman tensors by perturbation theory in r²SCAN, with Placzek's formula for a powder's areas at 532 nm and 300 K, off resonance", "program": "The DFT code, with our own scripts for the modes, their symmetries and their areas", "known_error": "In our tests on 40 insulators, half of 110 measured Raman lines were met within 1.4%, and nine in ten within 7%; the line of largest area was the one that is measured strongest in 8 of 10 crystals (whose spectra we took from memory), and no efficiency was set against a measured one."}, "notes": ["Strongest means of largest area. Widths aren't calculated, and a narrow line may stand taller.", "Only a few kinds of bond are examined in naming a mode's motion, so it may also stretch others.", "Stability away from Γ wasn't calculated.", "The remaining notes are on the crystal's structure and ground state.", "The gap in r²SCAN is typically 20 to 30% too narrow, by our tests."], "values": {"lines_allowed_by_symmetry": 45, "strongest_line_cm-1": 772, "strongest_line_percent_of_area": 39, "strongest_line_efficiency_1e-9_per_cm_per_sr": 39, "total_efficiency_1e-9_per_cm_per_sr": 100, "lines": [{"frequency_cm-1": 110, "symmetry": "A″", "area_percent_of_strongest": 1, "kinetic_energy_and_motion": "O 38%, Ge 36%, Na 24%"}, {"frequency_cm-1": 122, "symmetry": "A′", "area_percent_of_strongest": 1, "kinetic_energy_and_motion": "Na 38%, O 30%, Ge 24%"}, {"frequency_cm-1": 125, "symmetry": "A″", "area_percent_of_strongest": 2, "kinetic_energy_and_motion": "O 40%, Na 32%"}, {"frequency_cm-1": 152, "symmetry": "A″", "area_percent_of_strongest": "<1", "kinetic_energy_and_motion": "Na 36%, Ge 35%, O 26%"}, {"frequency_cm-1": 152, "symmetry": "A′", "area_percent_of_strongest": 10, "kinetic_energy_and_motion": "Na 39%, Ge 30%, O 30%"}, {"frequency_cm-1": 164, "symmetry": "A″", "area_percent_of_strongest": 1, "kinetic_energy_and_motion": "Na 84%"}, {"frequency_cm-1": 181, "symmetry": "A′", "area_percent_of_strongest": "<1", "kinetic_energy_and_motion": "Na 52%, O 35%"}, {"frequency_cm-1": 185, "symmetry": "A″", "area_percent_of_strongest": "<1", "kinetic_energy_and_motion": "Na 56%, O 33%"}, {"frequency_cm-1": 194, "symmetry": "A′", "area_percent_of_strongest": 1, "kinetic_energy_and_motion": "Na 85%"}, {"frequency_cm-1": 203, "symmetry": "A″", "area_percent_of_strongest": "<1", "kinetic_energy_and_motion": "Na 58%, O 30%"}, {"frequency_cm-1": 205, "symmetry": "A′", "area_percent_of_strongest": 2, "kinetic_energy_and_motion": "Na 86%"}, {"frequency_cm-1": 213, "symmetry": "A″", "area_percent_of_strongest": 2, "kinetic_energy_and_motion": "Na 72%"}, {"frequency_cm-1": 217, "symmetry": "A′", "area_percent_of_strongest": 2, "kinetic_energy_and_motion": "Na 69%"}, {"frequency_cm-1": 220, "symmetry": "A″", "area_percent_of_strongest": "<1", "kinetic_energy_and_motion": "Na 39%, O 33%, Ge 22%"}, {"frequency_cm-1": 236, "symmetry": "A′", "area_percent_of_strongest": 3, "kinetic_energy_and_motion": "Na 64%, O 18%, Ge 16%"}, {"frequency_cm-1": 245, "symmetry": "A″", "area_percent_of_strongest": 1, "kinetic_energy_and_motion": "Na 43%, O 34%"}, {"frequency_cm-1": 246, "symmetry": "A′", "area_percent_of_strongest": 3, "kinetic_energy_and_motion": "O 51%, Na 40%"}, {"frequency_cm-1": 254, "symmetry": "A″", "area_percent_of_strongest": "<1", "kinetic_energy_and_motion": "Na 50%, O 45%"}, {"frequency_cm-1": 275, "symmetry": "A′", "area_percent_of_strongest": "<1", "kinetic_energy_and_motion": "O 49%, Na 39%"}, {"frequency_cm-1": 295, "symmetry": "A″", "area_percent_of_strongest": 2, "kinetic_energy_and_motion": "O 49%, Na 44%"}, {"frequency_cm-1": 305, "symmetry": "A′", "area_percent_of_strongest": "<1", "kinetic_energy_and_motion": "O 71%"}, {"frequency_cm-1": 317, "symmetry": "A″", "area_percent_of_strongest": "<1", "kinetic_energy_and_motion": "O 50%, Mg 30%"}, {"frequency_cm-1": 321, "symmetry": "A′", "area_percent_of_strongest": 1, "kinetic_energy_and_motion": "O 60%, Mg 26%"}, {"frequency_cm-1": 333, "symmetry": "A′", "area_percent_of_strongest": 4, "kinetic_energy_and_motion": "O 46%, Ge 31%, Mg 21%"}, {"frequency_cm-1": 336, "symmetry": "A′", "area_percent_of_strongest": 2, "kinetic_energy_and_motion": "O 39%, Mg 36%, Ge 15%"}, {"frequency_cm-1": 350, "symmetry": "A″", "area_percent_of_strongest": 3, "kinetic_energy_and_motion": "O 79%"}, {"frequency_cm-1": 357, "symmetry": "A″", "area_percent_of_strongest": "<1", "kinetic_energy_and_motion": "O 40%, Mg 29%, Ge 24%"}, {"frequency_cm-1": 380, "symmetry": "A′", "area_percent_of_strongest": 26, "kinetic_energy_and_motion": "O 88%"}, {"frequency_cm-1": 383, "symmetry": "A″", "area_percent_of_strongest": 4, "kinetic_energy_and_motion": "O 60%, Mg 24%"}, {"frequency_cm-1": 404, "symmetry": "A′", "area_percent_of_strongest": 19, "kinetic_energy_and_motion": "O 80%"}, {"frequency_cm-1": 426, "symmetry": "A″", "area_percent_of_strongest": 2, "kinetic_energy_and_motion": "O 71%, Mg 18%"}, {"frequency_cm-1": 456, "symmetry": "A″", "area_percent_of_strongest": "<1", "kinetic_energy_and_motion": "O 56%, Mg 36%"}, {"frequency_cm-1": 475, "symmetry": "A′", "area_percent_of_strongest": 2, "kinetic_energy_and_motion": "O 53%, Mg 35%"}, {"frequency_cm-1": 489, "symmetry": "A′", "area_percent_of_strongest": 2, "kinetic_energy_and_motion": "O 53%, Mg 39%"}, {"frequency_cm-1": 509, "symmetry": "A″", "area_percent_of_strongest": "<1", "kinetic_energy_and_motion": "O 57%, Mg 38%"}, {"frequency_cm-1": 513, "symmetry": "A′", "area_percent_of_strongest": "<1", "kinetic_energy_and_motion": "O 57%, Mg 35%"}, {"frequency_cm-1": 536, "symmetry": "A″", "area_percent_of_strongest": "<1", "kinetic_energy_and_motion": "O 66%, Mg 25%"}, {"frequency_cm-1": 718, "symmetry": "A′", "area_percent_of_strongest": 13, "kinetic_energy_and_motion": "O 83%, Ge 15%; stretches Ge–O"}, {"frequency_cm-1": 727, "symmetry": "A′", "area_percent_of_strongest": 12, "kinetic_energy_and_motion": "O 85%; stretches Ge–O"}, {"frequency_cm-1": 729, "symmetry": "A″", "area_percent_of_strongest": 9, "kinetic_energy_and_motion": "O 84%, Ge 15%; stretches Ge–O"}, {"frequency_cm-1": 738, "symmetry": "A′", "area_percent_of_strongest": 10, "kinetic_energy_and_motion": "O 85%; stretches Ge–O"}, {"frequency_cm-1": 742, "symmetry": "A″", "area_percent_of_strongest": 2, "kinetic_energy_and_motion": "O 85%; stretches Ge–O"}, {"frequency_cm-1": 766, "symmetry": "A″", "area_percent_of_strongest": 7, "kinetic_energy_and_motion": "O 86%; stretches Ge–O"}, {"frequency_cm-1": 772, "symmetry": "A′", "area_percent_of_strongest": 100, "kinetic_energy_and_motion": "O 99%; stretches Ge–O"}, {"frequency_cm-1": 788, "symmetry": "A″", "area_percent_of_strongest": 2, "kinetic_energy_and_motion": "O 92%; stretches Ge–O"}], "optical_modes_by_where_symmetry_allows_them": {"Raman and infrared": "22A′ + 23A″"}, "mean_electronic_permittivity": 2.59}, "structure": {"cell": {"a": 5.33, "b": 5.625, "c": 8.89, "beta": 126.78}, "sites": [["Na", "2a", 0, 0.1731, 0], ["Na", "2a", 0.2534, 0.3204, 0.7554], ["Mg", "2a", 0.7367, 0.3165, 0.2499], ["Ge", "2a", 0.4853, 0.1833, 0.5027], ["O", "2a", 0.1305, 0.2072, 0.4749], ["O", "2a", 0.4243, 0.2938, 0.2982], ["O", "2a", 0.5942, 0.1187, 0.031], ["O", "2a", 0.7715, 0.3477, 0.704]], "relaxed_in": "r²SCAN", "starting_structure": "a calculated one from the Materials Cloud three-dimensional crystals database, as copied in the data set Massive Atomic Diversity"}, "ground_state": {"method": "r²SCAN", "program": "dft", "energy_above_hull_meV_per_atom": 0, "magnetic_order": "none"}, "notes_on_the_results": {"notes": ["In the vibration at 772 cm⁻¹, with the largest move of an atom taken as 0.1 Å, the first-order changes of length include +0.06 to +0.10 Å for Ge–O (1.76 to 1.77 Å long), −0.07 to −0.04 Å for Mg–O (1.94 to 1.96 Å long, and changing most at 1.96) and −0.04 to −0.01 Å for Na–O (2.26 to 2.36 Å long, and changing most at 2.33).", "For the three strongest lines, the sites with at least 15% of the kinetic energy are: O2 (36%), O1 (29%), O3 (17%) and O4 (17%) in the A′ line at 772 cm⁻¹; O3 (32%), O1 (31%) and O2 (18%) in the A′ line at 380 cm⁻¹; O2 (30%), O4 (28%) and O1 (22%) in the A′ line at 404 cm⁻¹. An element's sites are numbered in the structure's order.", "Polar modes are given at their transverse frequencies, with only the Raman area that is scattered within about 15 cm⁻¹ of those. Their longitudinal and oblique waves scatter at other frequencies, up to 816 cm⁻¹, and are left out of the lines, the total and the shares."]}, "run_times": {"this_property": ["r²SCAN DFPT Γ-point phonons, permittivity and Born charges with their ground state (16 atoms, 48 k-points, further k-points of its own for the field's response): 2.4 min on 4 vCPUs (Intel Xeon 6975P-C).", "r²SCAN DFPT Raman tensors and χ⁽²⁾ with their ground state (16 atoms, 18 k-points, 75-point k-mesh for the density and further k-points of its own for the field's response): 81 s on 16 vCPUs (AMD EPYC).", "Together these used 31 vCPU-minutes."]}}